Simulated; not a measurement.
{"formula": "Mg2ZnAl3", "space_group": "R-3m", "property": "orbital make-up of the electronic states", "method": {"name": "r²SCAN, with Löwdin's projections of the states", "program": "our DFT code", "known_error": "In our tests on 61 crystals, our DFT code and VASP agreed within 0.05 eV on a centre and 1 point on a share nine times in ten, but another choice of orbitals often changes a share by 10 to 60% of itself, and typically moves a centre by 0.1 eV, or by 0.3 for an early metal's d and 0.7 for a metal's p."}, "notes": ["Our DFT code projects the states on free atoms' orbitals, made orthogonal by Löwdin's method, and our own script averages over energy, so counts and shares are approximate.", "A shell's centre is the mean energy of the middle 80% of its filled states, over all its element's atoms, and its marks are the means around their 10% and 90% points. Its count includes its share of the bonds, so a formally empty shell has one too.", "In our tests against measurement (in arXiv:1505.05245 and arXiv:2007.11150), r²SCAN put the d states of Zn and Cd 1.6 to 3.2 eV too high.", "Energies are from the Fermi level, and states are counted down to −17 eV. A shell may have gaps between its marks, so its centre is a mean and needn't be a level. Weight in a distant band can pull a mark far out, and the centre too.", "Densities of states are of both spins, and are converged to about 5%, except beside narrow peaks and in dips. Those at the Fermi level are averaged over about 0.1 eV, so beside a steep edge they take in its tail."], "caution": "Some of these results are doubtful; see the notes after them.", "values": {"filled_shells": {"Zn 3d": {"electrons_per_atom": 9.9, "centre_eV": -8.04, "lower_mark_eV": -8.2, "upper_mark_eV": -7.8}, "Al 3p": {"electrons_per_atom": 2.9, "centre_eV": -3.81, "lower_mark_eV": -7.8, "upper_mark_eV": -0.8}}, "states_at_the_fermi_level_per_eV_per_atom": 0.42, "mean_states_per_eV_per_atom_in_ranges_from_the_fermi_level": {"−1.5 to 0 eV": 0.34, "−0.3 to 0 eV": 0.38, "0 to 0.3 eV": 0.42, "0 to 1.5 eV": 0.37}, "shares_at_the_fermi_level_percent": {"Al 3p": 47, "Zn 3d": 1, "the rest": 52}, "states_at_the_fermi_level_per_eV_per_atom_of_its_element": {"Zn 3d": 0.018, "Al 3p": 0.39}}, "structure": {"cell": {"a": 5.417, "c": 12.649}, "sites": [["Mg", "6c", 0, 0, 0.3759], ["Zn", "3a", 0, 0, 0], ["Al", "9d", 0.5, 0, 0.5]], "relaxed_in": "r²SCAN", "starting_structure": "a calculated one from the Alexandria database"}, "ground_state": {"method": "r²SCAN", "program": "our DFT code", "energy_above_hull_meV_per_atom": 24, "magnetic_order": "none"}, "notes_on_the_results": {"notes": ["Within 1.5 eV of the Fermi level the density of states, per eV and atom and averaged over about 0.1 eV, is highest (0.45) at +0.05 eV. Within 1.5 eV of the Fermi level it is lowest (0.20) at −1.45 eV.", "The rest of the states lies in shells that aren't named, such as most elements' outer s, or in no orbital, as between the atoms. At the Fermi level it is so large that the named shells are a poor description. Most metals' empty p shells aren't projected on, so their neighbours' counts and shares take in part of that weight."]}, "run_times": {"this_property": ["Our DFT code, r²SCAN single point with density of states (6 atoms, 8×8×8 k-mesh, 15×15×15 k-mesh for the density of states): 8 s on 16 vCPUs (AMD EPYC)."]}}